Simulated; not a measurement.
{"formula": "BaGdAuSe2S", "space_group": "Cmcm", "property": "magnetic ground state among collinear orders", "method": {"name": "r²SCAN+rVV10", "program": "dft", "known_error": "On compounds whose moments are Gd's in our tests, it told rightly whether a magnet has a net moment or is an antiferromagnet in 74 of 88, and gave a net moment to 14 of the 68 antiferromagnets. Its competing phases and elements may have used any of our builds. Put on one zero, their energies agreed within 0.13 meV per atom in nine of ten, but about one magnetic run in fifty ended in another state."}, "notes": ["The moments are spins alone, and a site's is that within a sphere whose radius is about 0.4 of its atom's shortest bond.", "The values with spin–orbit coupling rest on a further run, with no atom moved and the spins started along c. All the others leave it out.", "The gap in r²SCAN+rVV10 is typically 20 to 30% too narrow, by our tests."], "caution": "Some of these results are doubtful; see the notes after them.", "values": {"magnetic_order": "antiferromagnetic", "kind_of_order_is_decided_in_this_method": true, "net_moment_μB_per_formula_unit": 0.0, "site_moments_μB": {"Gd": [6.97, -6.97]}, "with_spin_orbit": {"sizes_of_spin_moments_μB": {"Gd": 6.95}}, "without_it_on_the_same_k_points": {"sizes_of_spin_moments_μB": {"Gd": 6.97}}, "list_of_orders": [{"order": "the ground state's order (spins opposed in all of the Gd–Gd pairs at 4.20 Å, none at 5.24 Å and half at 7.29 Å)", "energy_meV_per_magnetic_atom": -0.6}, {"order": "spins opposed in all of the Gd–Gd pairs at 4.20 Å, half at 5.24 Å and half at 7.29 Å", "energy_meV_per_magnetic_atom": -0.5}, {"order": "spins opposed in none of the Gd–Gd pairs at 4.20 Å, all at 5.24 Å and all at 7.29 Å", "energy_meV_per_magnetic_atom": -0.4}, {"order": "spins opposed in all of the Gd–Gd pairs at 4.20 Å, all at 5.24 Å and half at 7.29 Å", "energy_meV_per_magnetic_atom": -0.4}, {"order": "parallel spins", "energy_meV_per_magnetic_atom": 0}]}, "structure": {"cell": {"a": 4.198, "b": 13.956, "c": 10.474}, "sites": [["Ba", "4c", 0, 0.2583, 0.25], ["Gd", "4a", 0, 0, 0], ["Au", "4c", 0, 0.5308, 0.25], ["Se", "8f", 0, 0.3584, 0.551], ["S", "4c", 0, 0.9261, 0.25]], "relaxed_in": "r²SCAN+rVV10", "starting_structure": "a calculated one from the Open Quantum Materials Database"}, "ground_state": {"method": "r²SCAN+rVV10", "program": "dft", "energy_above_hull_meV_per_atom": 13}, "notes_on_the_results": {"notes": ["By their coarse meshes of k-points, the list's energies can be several meV off.", "The lowest orders that were compared lie within 1 meV per magnetic atom of each other, so in this method the crystal would order only below about 10 K, if at all, unless other pairs of spins couple more strongly.", "Spins are opposed in all of the Gd–Gd pairs at 4.20 Å and in none at 5.24 Å. The spins form alternating (110) layers, 4.0 Å apart.", "This is the lowest state found from nine collinear starts. The list's distances and energies, per Gd, are from rougher runs with fewer k-points, on the structure relaxed from parallel spins. With the full k-points, and relaxed only where that promised a gain, this state lies 0.5 meV per Gd below parallel spins. Relaxing this order promised next to no gain, so its structure is the one to which the parallel start relaxed. The list leaves out further states, from −0.4 up."]}}